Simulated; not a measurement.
{"formula": "CrZrS2Br2", "space_group": "Pmm2", "property": "band gap", "method": {"name": "HSE06, without phonons or spin–orbit coupling", "program": "dft", "known_error": "In our tests HSE06 left no gap in two magnets that are measured to have one of about 1 eV or more."}, "notes": ["The calculation keeps the crystal's symmetry, so it could miss a gap that needs orbitals or charges to order, or atoms to pair.", "The remaining notes are on the crystal's structure and ground state.", "Without a U, r²SCAN+rVV10 can turn an insulating oxide or halide with moments into a metal.", "r²SCAN+rVV10 can give a metal moments that are too large, or that the real one lacks, and can choose the wrong order."], "caution": "The crystal's structure or ground state is in some doubt; see the notes after the results.", "values": {"band_gap_eV": 0.0}, "structure": {"cell": {"a": 3.623, "b": 5.112, "c": 7.566}, "sites": [["Cr", "1a", 0, 0, 0], ["Zr", "1d", 0.5, 0.5, 0.2193], ["S", "1b", 0, 0.5, 0.9893], ["S", "1c", 0.5, 0, 0.2198], ["Br", "1b", 0, 0.5, 0.4851], ["Br", "1c", 0.5, 0, 0.7664]], "relaxed_in": "r²SCAN+rVV10", "starting_structure": "a calculated one from the Open Quantum Materials Database"}, "ground_state": {"method": "r²SCAN+rVV10", "program": "dft", "energy_above_hull_meV_per_atom": 45, "band_gap_eV": 0.0, "magnetic_order": "ferromagnetic", "kind_of_order_is_decided_in_this_method": false}, "notes_on_the_results": {"notes": ["Neither spin has a gap at the Fermi level in HSE06.", "The remaining notes are on the crystal's structure and ground state.", "The magnetic order is undecided, since the lowest states are too close to rank with confidence."]}, "run_times": {"this_property": ["HSE06 single point with band energies, 2 runs (6 atoms, 108 k-points, bands at 10 k-points, spin-polarised): 43 to 49 s each on 16 vCPUs (Intel Xeon).", "PBEsol+U single point, 2 runs (6 atoms, 16 k-points, spin-polarised): 7 to 8 s each on 4 vCPUs (Intel Xeon).", "PBEsol+U search for the lowest filling of the orbitals (6 atoms, 16 k-points, spin-polarised, light settings): 20 s on 4 vCPUs (Intel Xeon).", "Together these used 27 vCPU-minutes."]}}